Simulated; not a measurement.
{"formula": "Pb3Zn3WO6(PO4)2", "space_group": "P321", "property": "electric field gradients and quadrupole couplings", "method": {"name": "r²SCAN", "program": "dft", "known_error": "In our tests on 74 crystals, 83 quadrupole couplings of various elements lay typically 10% from the measured ones, and within 25% four times in five, though small ones can be far off."}, "notes": ["The gradients are for atoms at rest. Vzz is the tensor's principal value of largest size. A coupling is the size of eQVzz/h, for the isotope's tabulated quadrupole moment Q (Stone, IAEA, INDC(NDS)-0833, 2021). A site's number counts its element's sites in the structure's order.", "Spin–orbit coupling is left out, which can move the gradients at and beside Pb and W. In our tests it moved some heavy elements' by next to nothing, and Bi's in Bi₂Se₃ by over half.", "We haven't compared a gradient at Pb and W with measurement, so the known error doesn't cover it.", "The remaining notes are on the crystal's structure and ground state.", "In a wide-gap oxide of Ti, V, Nb, Ta, Mo or W, the gap in r²SCAN is typically 0 to 15% below the measured edge of absorption, by our tests.", "With spin–orbit coupling a gap in r²SCAN is usually too narrow, so it needn't be nearer the real one than the gap without."], "caution": "Some of these results are doubtful; see the notes after them.", "values": {"sites": {"Pb": {"Vzz_1e21_V_per_m2": -28.3, "asymmetry": 0.59}, "Zn": {"Vzz_1e21_V_per_m2": -5.03, "asymmetry": 0.66, "Vzz_axis": "at 27° to its shortest bond (to O)", "isotope": "67Zn", "quadrupole_coupling_size_MHz": 14.8, "highest_NQR_line_MHz": 4.15}, "W": {"Vzz_1e21_V_per_m2": -0.56, "asymmetry": 0.0}, "P": {"Vzz_1e21_V_per_m2": -1.86, "asymmetry": 0.0}, "O1": {"Vzz_1e21_V_per_m2": 7.48, "asymmetry": 0.0, "isotope": "17O", "quadrupole_coupling_size_MHz": 4.63, "highest_NQR_line_MHz": 1.39}, "O2": {"Vzz_1e21_V_per_m2": 3.17, "asymmetry": 0.84, "isotope": "17O", "quadrupole_coupling_size_MHz": 1.96, "highest_NQR_line_MHz": 0.532}, "O3": {"Vzz_1e21_V_per_m2": 8.51, "asymmetry": 0.38, "isotope": "17O", "quadrupole_coupling_size_MHz": 5.27, "highest_NQR_line_MHz": 1.54}}}, "structure": {"cell": {"a": 8.413, "c": 5.159}, "sites": [["Pb", "3e", 0.4042, 0, 0], ["Zn", "3f", 0.7481, 0, 0.5], ["W", "1a", 0, 0, 0], ["P", "2d", "1/3", "2/3", 0.5523], ["O", "2d", "1/3", "2/3", 0.2574], ["O", "6g", 0.0901, 0.2145, 0.2143], ["O", "6g", 0.1963, 0.7207, 0.6683]], "relaxed_in": "r²SCAN", "starting_structure": "a measured one from the Crystallography Open Database"}, "ground_state": {"method": "r²SCAN", "program": "dft", "energy_above_hull_meV_per_atom": 0, "magnetic_order": "none"}, "notes_on_the_results": {"notes": ["Where the asymmetry is near 1, Vzz's sign and axis say little."]}, "run_times": {"this_property": ["r²SCAN single point with electric field gradients (23 atoms, 175 k-points): 37 s on 4 vCPUs (AMD EPYC)."]}}